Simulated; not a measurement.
{"formula": "TeSe", "space_group": "Fddd", "property": "band gap", "method": {"name": "HSE06, without phonons or spin–orbit coupling, but for the values that name the coupling", "program": "dft", "known_error": "In our tests on 150 semiconductors to which it gave 1 to 4 eV, HSE06 missed the measured gap by 0.3 eV on average, and was up to about 1 eV too narrow in ionic ones."}, "notes": ["HSE06's band edges were sought on its k-mesh, at points where the ground state's bands lie at or near their edges, and where its own levels pointed to a narrower gap. So a place that symmetry doesn't fix is usually taken from those bands, and is only rough.", "The change that spin–orbit coupling makes to the gap is from HSE06 made self-consistent with it.", "Coordinates of k are in the reciprocal axes of the conventional cell."], "caution": "The crystal's structure or ground state is in some doubt; see the notes after the results.", "values": {"band_gap_eV": 1.11, "gap_type": "indirect", "valence_top_at": "Γ", "conduction_bottom_at": "near k = (0.13, 1, 1)", "least_direct_gap_eV": 1.29, "least_direct_gap_at": "Γ", "band_gap_with_spin_orbit_eV": 1.12, "least_direct_gap_with_spin_orbit_eV": 1.26}, "measured": ["Measured on Se0.5Te0.5 (alloy, P3121): optical gap 0.75 eV (approximate, nominal composition, optical absorption)."], "structure": {"origin_choice": 2, "cell": {"a": 4.807, "b": 13.389, "c": 20.463}, "sites": [["Te", "16f", 0.125, 0.2556, 0.125], ["Se", "16g", 0.125, 0.125, 0.2989]], "relaxed_in": "r²SCAN+rVV10", "starting_structure": "a calculated one from the Alexandria database"}, "ground_state": {"method": "r²SCAN+rVV10", "program": "dft", "energy_above_hull_meV_per_atom": 185, "band_gap_eV": 0.56, "band_gap_with_spin_orbit_eV": 0.58, "magnetic_order": "none"}, "notes_on_the_results": {"notes": ["The remaining notes are on the crystal's structure and ground state.", "The crystal's relaxation moved far from the starting structure.", "Another structure of this formula, one from the Materials Project in space group P1, lies 184 meV per atom below the crystal."]}, "run_times": {"this_property": ["HSE06 single point with band energies, 2 runs (8 atoms): 11 s (24 k-points, bands at 1 k-point) and 26 s (81 k-points, bands at 8 k-points) on 16 vCPUs (AMD EPYC).", "HSE06+SOC single point with band energies (8 atoms, 24 k-points, bands at 1 k-point): 55 s on 32 vCPUs (AMD EPYC).", "Together these used 39 vCPU-minutes."]}}